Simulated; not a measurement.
{"material": "amorphous In₁₀S₇₁Se₁₉", "family": "infrared chalcogenide glasses", "design": {"base": "S", "second": "Se", "second_percent": 19, "third": "In", "third_percent": 10, "fourth": null, "fourth_percent": 0}, "nominal_atomic_percent": {"In": 10.0, "S": 71.0, "Se": 19.0}, "method": "One cell of this glass. A learned potential (a NEP) made a melt of about 100 atoms at 1400 K. The DFT code then cooled it on r²SCAN+rVV10's own forces, from 1200 to 300 K at 14 K/ps under 0.3 GPa, at Γ, with large-core PAW datasets, a cutoff of 300 eV, a smearing of 0.15 eV, steps of 7 fs and a loose convergence of the electrons. It then relaxed the atoms and the volume at 0 K, with its usual datasets. One cell's values scatter about the glass's. The load was chosen to bring six trial glasses near their measured densities when a learned potential cooled them. So fast a quench leaves more disorder than a real glass has, and the composition may really crystallise or unmix. The DFT code calculated the cells in r²SCAN+rVV10 at Γ, without spin. A cell counts as relaxed if no force is over 0.15 eV/Å. A learned potential proposes how the ions follow a strain or a field, and directions in which it slides are pinned. That can leave one cell's modulus a fifth too high. The moduli are Voigt's averages, an upper bound. Neighbours are counted within 0.4 Å of the sum of their covalent radii but not across four-membered rings, and their means are over the atoms. The mean bond length averages each kind of bond's median. The formation energy is from the elements' crystals, in the same build and at the same cutoff but on their own k-meshes, with no correction. The electrons' responses are plain r²SCAN's. ε∞ and the Born charges are by perturbation theory, on a shifted 2×2×2 mesh. The spectrum is the DFT code's, of independent electrons on a 2×2×2 mesh, with the empty bands raised by HSE06's shift. Tauc's line is fitted where α is 100,000 to 400,000 per cm. The index is at 1550 nm, from that spectrum alone. The index leaves out the defects' absorption, below the Tauc gap or under 0.25 eV in r²SCAN. From that cut up to the foot of the range of Tauc's fit, or to 0.2 eV above the cut if that is higher, ε₂ is capped by a curve of Tauc's form, (1 − cut/E)², which is scaled to meet the spectrum there, so that ε₂ falls to zero with no step. That shape is a choice. The cut, and the share of ε₂ that the cap keeps, are the whole glass's. A nearly gapless cell's index can be a fifth from the others'.", "check_against_measurements": "None of these values has been checked against measurements.", "atoms_in_the_cell": {"In": 10, "S": 71, "Se": 19}, "density_g_per_cm3": 2.901, "youngs_modulus_gpa": null, "mean_coordination": 2.34, "mean_bond_length_angstrom": 2.273, "formation_energy_ev_per_atom": -0.06, "static_dielectric_constant": 8.198, "refractive_index": 2.244, "tauc_gap_ev": null, "bulk_modulus_gpa": null, "shear_modulus_gpa": null, "electronic_dielectric_constant": 5.305, "hse06_gap_between_levels_at_gamma_ev": 2.14, "failures": [], "structure_relaxed_by_dft": {"cubic_cell_side_angstrom": 14.126, "positions_angstrom": {"In": [[11.001, 13.217, 6.125], [7.828, 0.965, 5.243], [8.514, 11.99, 2.733], [1.916, 3.761, 2.712], [4.974, 11.655, 5.832], [10.186, 5.829, 4.241], [13.852, 14.07, 3.829], [12.575, 3.18, 4.58], [13.043, 6.385, 5.829], [2.888, 13.995, 10.282]], "S": [[13.872, 13.063, 9.669], [6.923, 13.341, 12.821], [5.686, 8.697, 7.626], [1.513, 3.581, 6.215], [0.984, 0.288, 8.771], [11.514, 13.114, 13.752], [12.618, 5.595, 3.507], [11.506, 2.083, 11.969], [5.97, 4.301, 4.044], [7.068, 5.218, 8.478], [2.073, 3.17, 9.522], [12.307, 12.397, 2.876], [1.021, 3.272, 11.284], [3.698, 2.026, 2.902], [6.618, 13.352, 1.934], [2.074, 5.024, 4.869], [0.042, 7.38, 8.708], [9.483, 1.274, 7.183], [12.001, 3.299, 10.392], [4.35, 4.615, 0.544], [7.95, 4.315, 6.9], [8.652, 2.527, 10.086], [13.962, 2.194, 2.747], [10.675, 7.192, 13.589], [9.031, 2.007, 3.315], [4.096, 1.052, 6.304], [5.452, 14.077, 5.176], [2.497, 11.584, 5.364], [1.867, 11.428, 12.404], [3.645, 11.469, 13.334], [13.045, 8.897, 11.846], [2.667, 12.674, 2.006], [5.134, 13.896, 9.213], [10.727, 6.317, 6.591], [7.513, 6.989, 12.148], [11.877, 5.591, 0.066], [5.442, 10.728, 8.055], [10.015, 3.286, 4.617], [1.595, 1.086, 13.874], [4.645, 7.999, 3.833], [7.676, 8.387, 7.253], [5.808, 6.659, 11.012], [3.524, 4.642, 9.658], [3.087, 6.17, 8.384], [1.95, 7.587, 9.395], [3.99, 9.447, 13.959], [10.691, 4.065, 0.69], [3.332, 8.344, 12.419], [1.147, 5.328, 0.932], [13.537, 4.513, 11.044], [8.711, 13.141, 11.876], [0.133, 8.281, 6.826], [13.972, 8.069, 13.41], [5.606, 2.78, 2.774], [4.78, 8.414, 10.93], [2.651, 5.03, 13.662], [5.042, 1.473, 8.063], [13.071, 8.977, 0.976], [8.549, 0.808, 8.967], [2.547, 11.347, 10.385], [7.215, 0.413, 0.374], [7.389, 5.689, 13.724], [6.413, 3.312, 5.922], [0.478, 9.901, 1.932], [8.652, 8.121, 9.053], [13.659, 4.033, 6.752], [9.839, 10.118, 1.963], [8.772, 12.702, 5.125], [5.274, 9.718, 2.778], [12.773, 0.788, 5.873], [6.52, 10.514, 4.191]], "Se": [[9.863, 9.002, 3.867], [6.727, 3.575, 10.005], [8.306, 10.068, 10.125], [5.818, 6.306, 1.002], [0.567, 11.046, 9.202], [10.96, 13.727, 1.701], [12.249, 10.988, 5.454], [8.649, 11.507, 8.353], [3.412, 0.743, 12.68], [10.056, 11.698, 12.94], [2.913, 7.32, 2.686], [9.815, 3.044, 13.041], [11.222, 7.499, 11.514], [12.251, 10.263, 7.736], [10.943, 12.099, 8.672], [1.083, 8.55, 3.567], [2.332, 13.412, 4.178], [1.0, 13.322, 0.768], [8.311, 7.239, 3.327]]}}, "notes_on_the_results": {"why_null": "Values of tauc_gap_ev that aren't known to be sound are left out. Values of youngs_modulus_gpa, bulk_modulus_gpa and shear_modulus_gpa that aren't known to be sound are left out."}, "run_times": ["melt and quench on a learned NEP in LAMMPS, and an anneal on PET-MAD-S 1.6, of which only 4 hot melts are used here, 6 runs (100 atoms): 745 to 1,237 s each on 4 vCPUs (AMD EPYC, Intel Xeon).", "r²SCAN+rVV10 dynamics in the DFT code, for one of a quench's four stages, 16 runs (100 atoms): 273 to 501 s each on one H100.", "r²SCAN+rVV10 relaxation, 4 runs (100 atoms): 198 to 485 s each on 8 vCPUs (Intel Xeon).", "r²SCAN optical spectrum and HSE06 levels in the DFT code, 4 runs (100 atoms): 103 to 165 s each on 16 vCPUs (Intel Xeon).", "r²SCAN+rVV10 elastic constants in the DFT code, with the ions' moves proposed by the learned potential PET-MAD-S 1.6, 4 runs (100 atoms): 182 to 238 s each on 16 vCPUs (AMD EPYC).", "r²SCAN response to a field in the DFT code, 3 runs (100 atoms): 15 to 17 s each on one H100.", "r²SCAN+rVV10 force constants in the DFT code, along moves proposed by the learned potential PET-MAD-S 1.6, 3 runs (100 atoms): 151 to 314 s each on 16 vCPUs (AMD EPYC, Intel Xeon)."]}